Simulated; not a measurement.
{"formula": "Ba2RuIrGe2", "space_group": "P-4m2", "property": "Bader charges", "method": {"name": "r²SCAN+rVV10, with Bader's analysis of the density", "program": "our DFT code", "known_error": "In our tests on over 100 crystals, our DFT code's and VASP's mean charges of an element differed by 0.01 e in the median, and by about 0.3 e at most, in perchlorates, where our DFT code's match a calculation with all the electrons."}, "notes": ["A Bader charge is not an oxidation state: in a salt it's usually smaller, and in an alloy it also counts how the atoms share the space.", "Our own script averages the atoms' charges, and gives any maximum of the density on a bond between two like atoms of a non-metal or metalloid to those atoms.", "Electrons between the atoms, as in an electride, count as an atom's unless the density has a maximum there.", "The values leave out spin–orbit coupling."], "values": {"mean_charges_e": {"Ba": 1.06, "Ru": -0.44, "Ir": -1.0, "Ge": -0.34}, "mean_basin_volumes_Å3": {"Ba": 32.7, "Ru": 18.8, "Ir": 21.8, "Ge": 24.0}}, "structure": {"cell": {"a": 4.318, "c": 8.261}, "sites": [["Ba", "2g", 0, 0.5, 0.3093], ["Ru", "1a", 0, 0, 0], ["Ir", "1b", 0.5, 0.5, 0], ["Ge", "2g", 0, 0.5, 0.8527]], "relaxed_in": "r²SCAN+rVV10", "starting_structure": "a calculated one from the Open Quantum Materials Database"}, "ground_state": {"method": "r²SCAN+rVV10", "program": "our DFT code", "energy_above_hull_meV_per_atom": 2, "magnetic_order": "none"}, "run_times": {"this_property": ["Our DFT code, r²SCAN+rVV10 single point with Bader charges (6 atoms, 576 k-points): 35 s on 4 vCPUs (AMD EPYC)."]}}